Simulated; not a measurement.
{"formula": "Y2CSe", "space_group": "R-3m", "property": "surface energy and work function", "of": {"face": "(1 0 -1 4)", "termination": "Y, with CSe at 0.17 Å beneath it as cut"}, "method": {"name": "r²SCAN on a slab", "program": "dft", "known_error": "In our r²SCAN tests, work functions were 0.2 eV too low on average and up to 0.7 (37 faces of 16 crystals), and five elements' mean surface energies within 21% of measurement; compounds' are untested."}, "notes": ["The surface stress is rough: in our test on one face of a metal, it went from 0.8 to 1.9 N/m with the mesh and the thickness.", "The cut breaks 6.7 Y–C (2.55 Å), 6.7 Y–Se (2.92 Å) and 6.7 Y–Y (3.44 Å) bonds per nm², for the two new faces together.", "The slab is bare and stoichiometric. A learned potential (PET-OMat) chose its cut and starting positions, from which r²SCAN relaxed it. A reconstruction may have been missed, and no other thickness was tried."], "caution": "Some of these results are doubtful; see the notes after them.", "values": {"surface_energy_J_per_m2": 0.79, "work_function_eV": null, "tensile_surface_stress_averaged_over_directions_N_per_m": 1.8, "outer_atoms_move_out_from_slab_middle_A": {"Y": -0.15}}, "structure": {"cell": {"a": 3.77, "c": 19.7}, "sites": [["Y", "6c", 0, 0, 0.2658], ["C", "3a", 0, 0, 0], ["Se", "3b", 0, 0, 0.5]], "relaxed_in": "r²SCAN", "starting_structure": "a calculated one from the Alexandria database", "slab": {"atoms": 24, "thickness_A": 16.3, "surface_cell": {"a": 3.77, "b": 7.88, "gamma": 90.0}}}, "ground_state": {"method": "r²SCAN", "program": "dft", "energy_above_hull_meV_per_atom": 0, "magnetic_order": "none"}, "notes_on_the_results": {"notes": ["The crystal has next to no gap, but the slab has one of 0.25 eV, and its Fermi level is taken at the middle of that. So its levels are unreliable, and aren't given as values.", "The remaining notes are on the crystal's structure and ground state.", "In r²SCAN, a gap as narrow as this crystal's is often half the real one, or less."]}, "run_times": {"this_property": ["The learned potential PET-OMat, first guess at the structure, which DFT may not use (4 atoms): 7 s on 4 vCPUs (AMD EPYC).", "The learned potential PET-OMat, screening and relaxations of candidate slabs, 3 runs (at most 112 atoms): from 22 s (1 face) to 92 s (13 faces) on 16 vCPUs (AMD EPYC), summing to 2.6 min.", "r²SCAN relaxation in a fixed cell (24 atoms, 50 k-points, cell with vacuum, 6 steps): 27 s on 16 vCPUs (AMD EPYC).", "r²SCAN single point (24 atoms, 105 k-points, cell with vacuum): 27 s on 16 vCPUs (AMD EPYC).", "r²SCAN single point (4 atoms, 2,520 k-points): 54 s on 4 vCPUs (AMD EPYC).", "r²SCAN single point with band energies (24 atoms, 105 k-points, bands at 26 k-points, cell with vacuum): 40 s on 16 vCPUs (AMD EPYC).", "r²SCAN relaxation in a fixed cell, 2 runs (cell with vacuum, 5 steps): 23 s (16 atoms, 60 k-points) and 65 s (40 atoms, 30 k-points) on 16 vCPUs (AMD EPYC).", "r²SCAN single point, 4 runs: from 17 s (16 atoms, 135 k-points, cell with vacuum) to 90 s (40 atoms, 64 k-points, cell with vacuum) on 16 vCPUs (AMD EPYC), summing to 2.7 min.", "r²SCAN single point with band energies, 2 runs (cell with vacuum): 24 s (16 atoms, 135 k-points, bands at 26 k-points) and 88 s (40 atoms, 64 k-points, bands at 20 k-points) on 16 vCPUs (AMD EPYC).", "Together these used 2.8 vCPU-hours.", "These runs were for 3 cuts of its faces together."]}}